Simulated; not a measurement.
{"formula": "Rb2In2As3", "space_group": "C2/m", "property": "relaxed structure and formation energy", "method": {"name": "r²SCAN+rVV10", "program": "dft"}, "notes": ["A learned potential took the relaxation's first steps, and DFT finished it. No distortion of lower symmetry was looked for, except any that an order of spins or orbitals brings, so the crystal may be unstable against one.", "The hull is built from a list of measured and predicted phases of these elements, in the same method. Most of those were relaxed by a learned potential and then loosely by DFT, which in a few left the potential's cell as it was.", "A label such as Rb1 counts that element's sites, in the structure's order.", "The formation energy is relative to bcc Rb, fcc In and grey As.", "Our list of phases has no other structure of this formula, so none was compared."], "caution": "Some of these results are doubtful; see the notes after them.", "structure": {"cell": {"a": 18.432, "b": 4.5, "c": 12.788, "beta": 125.16}, "sites": [["Rb", "4i", 0.1262, 0, 0.4795], ["Rb", "4i", 0.2306, 0, 0.8369], ["In", "4i", 0.0868, 0, 0.1452], ["In", "4i", 0.4724, 0, 0.2134], ["As", "4i", 0.095, 0, 0.9407], ["As", "4i", 0.3567, 0, 0.7138], ["As", "4i", 0.4364, 0, 0.3883]], "relaxed_in": "r²SCAN+rVV10", "before_relaxation": {"source": "a calculated one from the Alexandria database", "space_group": "C2/m", "cell": {"a": 18.778, "b": 4.594, "c": 12.978, "beta": 124.63}, "sites": [["Rb", "4i", 0.1275, 0, 0.4793], ["Rb", "4i", 0.2321, 0, 0.8392], ["In", "4i", 0.0861, 0, 0.1442], ["In", "4i", 0.4738, 0, 0.2134], ["As", "4i", 0.0937, 0, 0.9382], ["As", "4i", 0.3575, 0, 0.7167], ["As", "4i", 0.4377, 0, 0.3902]]}}, "values": {"formation_energy_eV_per_atom": -0.491, "energy_above_hull_meV_per_atom": 39, "cohesive_energy_eV_per_atom": 2.8, "band_gap_eV": 0.0, "states_at_fermi_level_per_eV_per_atom": 0.09, "unenhanced_sommerfeld_coefficient_mJ_per_K2_per_mol_of_atoms": 0.22, "density_g_per_cm3": 4.79, "volume_Å3_per_atom": 30.97, "magnetic_order": "none", "dimensions_of_bonding": 3, "is_polar": false, "nearest_neighbours_Å": {"As–As": 2.44, "In–As": 2.67, "Rb–As": 3.39}, "neighbours": {"Rb1": "7 As at 3.39 to 3.74 Å and 2 In at 3.68 Å", "Rb2": "6 As at 3.44 to 3.60 Å [RbAs₆ octahedron, angles 77 to 102°]", "In1": "4 As (2 at 2.69, 1 at 2.71 and 1 at 2.86 Å) and 1 In at 3.22 Å [InAs₄ tetrahedron, angles 100 to 116°]", "In2": "4 As (1 at 2.67, 1 at 2.72 and 2 at 2.77 Å) [InAs₄ tetrahedron, angles 102 to 121°]", "As1": "4 In (1 at 2.71, 2 at 2.77 and 1 at 2.86 Å) and 3 Rb (1 at 3.44 and 2 at 3.60 Å)", "As2": "3 In (2 at 2.69 and 1 at 2.72 Å) and 4 Rb (1 at 3.48, 2 at 3.49 and 1 at 3.52 Å)", "As3": "1 As at 2.44 Å, 1 In at 2.67 Å (As–As–In 117°) and 6 Rb (2 at 3.39, 2 at 3.55 and 2 at 3.74 Å)"}, "shortest_distances_of_other_pairs_Å": {"Rb–Rb": 3.8}, "lowest_mixture_of_other_formulas": [{"formula": "Rb3In2As3", "space_group": "Cmce", "share_of_atoms": 0.653, "formation_energy_eV_per_atom": -0.592, "structure_is_by_analogy": true}, {"formula": "InAs", "space_group": "F-43m", "share_of_atoms": 0.245, "formation_energy_eV_per_atom": -0.36, "structure_is_from": "the Materials Project"}, {"formula": "Rb2As3", "space_group": "Fmmm", "share_of_atoms": 0.102, "formation_energy_eV_per_atom": -0.538, "structure_is_from": "the Materials Project"}], "energy_above_that_mixture_meV_per_atom": 39}, "notes_on_the_results": {"notes": ["The states at the Fermi level are averaged over about 0.1 eV. Its bands overlap so little that this average may be what gives it most of them, so they and the Sommerfeld coefficient are only rough.", "Through its 4 As, In1 shares edges with 3 In, and corners with 4 In (In–As–In 114 to 116°). Through its 4 As, In2 shares edges with 2 In, and corners with 4 In (In–As–In 109 to 116°). That count leaves out Rb.", "The relaxed crystal is itself among the listed phases, one from Alexandria.", "No moments survive from a start with parallel spins.", "It has no gap, as the valence and conduction bands overlap, by at least 0.10 eV.", "Its bands, in r²SCAN+rVV10, touch or overlap only slightly, and that functional can close a real gap."], "on_the_method": {"known_error": "On compounds with a large volume per atom in our tests, it missed measured formation enthalpies by 0.06 eV per atom and volumes by 1.7% on average. Its competing phases and elements may have used any of our builds. Put on one zero, their energies agreed within 0.13 meV per atom in nine of ten, but about one magnetic run in fifty ended in another state."}}, "run_times": {"relaxation_and_ground_state": ["The learned potential PET-MAD, first guess at the structure, which DFT may not use (14 atoms): 11 s on 4 vCPUs (Intel Xeon).", "r²SCAN+rVV10 single point (14 atoms, 24 k-points, spin-polarised): 34 s on 4 vCPUs (Intel Xeon).", "r²SCAN+rVV10 single point, 3 runs (14 atoms): from 6 s (81 k-points, light settings) to 24 s (81 k-points, spin-polarised, light settings) on 16 vCPUs (Intel Xeon), summing to 50 s.", "r²SCAN+rVV10 relaxation (14 atoms, 96 k-points, 7 steps): 29 s on 16 vCPUs (Intel Xeon).", "r²SCAN+rVV10 single point with band energies, 3 runs (14 atoms, 120 k-points): from 12 s (bands at 30 k-points) to 22 s (bands at 55 k-points) on 16 vCPUs (Intel Xeon), summing to 56 s.", "Together these used 39 vCPU-minutes."]}}